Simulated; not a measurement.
{"formula": "Mg2SnSiP4", "space_group": "I-4", "property": "point defect", "of": {"defect": "Si on Sn's site"}, "method": {"name": "HSE06 supercell at one k-point, with the atoms held where r²SCAN left them after a search in PBEsol, and corrected for its size", "program": "VASP 6.6.1, with our DFT code for the band gap and the permittivities, and pydefect 0.10.1 for the correction", "known_error": "This sort of defect wasn't checked systematically, but donors' levels deeper than 0.1 eV were 0.3 eV from measured ones on average, and anion vacancies' 0.5 eV."}, "notes": ["Charges from +2 to −2 were calculated, in a supercell of 48 atoms whose images lie 10.7 Å apart. There, at one mean-value k-point, away from Γ, VASP relaxed 16 defect structures with PBEsol, and then, with r²SCAN, the best at each charge that the defect held. A relaxation stops, often at its first step in the second functional, once it is predicted to gain under 4 meV more in the first or 8 meV in the second, and that gain is counted. One that runs out of steps may have up to 50 meV left. The size correction (after Kumagai and Oba) uses a static permittivity of 10.3 to 10.9 by axis.", "VASP then ran HSE06 on one of the defect's structures and on the perfect cell, with the atoms held. Those are the states that were stable in r²SCAN or might become so, and the hybrid hasn't tested any other charge. The valence-band top is the perfect cell's highest level, moved by r²SCAN's step from its k-point to the true top, and the gap of 2.3 eV is HSE06's by our DFT code. These values leave out spin–orbit coupling, which hardly changes the ground state's gap.", "An electron that might trap itself beside it wasn't sought. Only the nearest neighbours are listed, so longer bonds may be left out.", "The remaining notes are on the crystal's structure and ground state.", "The gap in r²SCAN is typically 20 to 30% too narrow, by our tests."], "structure": {"cell": {"a": 5.8, "c": 10.888}, "sites": [["Mg", "2a", 0, 0, 0], ["Mg", "2c", 0, 0.5, 0.25], ["Sn", "2b", 0, 0, 0.5], ["Si", "2d", 0, 0.5, 0.75], ["P", "8g", 0.2287, 0.273, 0.8661]], "relaxed_in": "r²SCAN", "starting_structure": "a calculated one from the Open Quantum Materials Database"}, "values": {"host_band_gap_eV": 2.34, "stable_charges": [0], "transition_levels": []}, "ground_state": {"method": "r²SCAN", "program": "our DFT code", "energy_above_hull_meV_per_atom": 4, "magnetic_order": "none"}, "notes_on_the_results": {"notes": ["The defect is neutral at every Fermi level, with no level found in the gap. No positive state was found to be stable in the gap. No negative state was found to be stable in the gap.", "Counting from the valence-band top, the study from r²SCAN's energies, in the same gap, has no level in the gap.", "At a charge of 0, it has 4 P at 2.28 Å, where Sn had 4 P at 2.52 Å."]}, "run_times": {"this_property": ["Our DFT code, r²SCAN single point (8 atoms, 4×4×4 k-mesh): 6 s on 4 vCPUs (AMD EPYC).", "Our DFT code, HSE06 single point with band energies (8 atoms, 4×4×4 k-mesh, bands at 2 k-points): 41 s on 16 vCPUs (AMD EPYC).", "Our DFT code, r²SCAN single point with band energies (8 atoms, 5×5×5 k-mesh, bands at 4 k-points): 9 s on 4 vCPUs (AMD EPYC).", "Our DFT code, r²SCAN DFPT Γ-point phonons, permittivity and Born charges with their ground state (8 atoms, 75 k-points, further k-points of its own for the field's response): 23 s on 16 vCPUs (AMD EPYC).", "pydefect, finite-size charge corrections, 17 runs: 2 to 3 s each on 4 vCPUs, summing to 40 s.", "Its runs, timed or not, include those on the perfect crystal, and the semilocal search for the defect's structures."]}}